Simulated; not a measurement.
{"formula": "Cu2Ge2As3P", "space_group": "C2", "property": "Bader charges", "method": {"name": "r²SCAN, with Bader's analysis of the density", "program": "our DFT code", "known_error": "In our tests on over 100 crystals, our DFT code's and VASP's mean charges of an element differed by 0.01 e in the median, and by about 0.3 e at most, in perchlorates, where our DFT code's match a calculation with all the electrons."}, "notes": ["A Bader charge is not an oxidation state: in a salt it's usually smaller, and in an alloy it also counts how the atoms share the space.", "Our own script averages the atoms' charges, and gives any maximum of the density on a bond between two like atoms of a non-metal or metalloid to those atoms.", "Electrons between the atoms, as in an electride, count as an atom's unless the density has a maximum there."], "structure": {"cell": {"a": 12.045, "b": 5.579, "c": 5.443, "beta": 116.07}, "sites": [["Cu", "4c", 0.1179, 0, 0.8554], ["Ge", "4c", 0.1239, 0.517, 0.379], ["As", "2a", 0, 0.2488, 0], ["As", "4c", 0.2497, 0.2646, 0.772], ["P", "2b", 0, 0.7692, 0.5]], "relaxed_in": "r²SCAN", "starting_structure": "a calculated one from the Open Quantum Materials Database"}, "values": {"mean_charges_e": {"Cu": 0.24, "Ge": 0.51, "As": -0.33, "P": -0.52}, "mean_basin_volumes_Å3": {"Cu": 15.1, "Ge": 18.7, "As": 24.7, "P": 22.7}}, "ground_state": {"method": "r²SCAN", "program": "our DFT code", "energy_above_hull_meV_per_atom": 50, "magnetic_order": "none"}, "run_times": {"this_property": ["Our DFT code, r²SCAN single point with Bader charges (8 atoms, 576 k-points): 11 s on 16 vCPUs (AMD EPYC)."]}}